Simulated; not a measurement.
{"formula": "Y2SnSe4", "space_group": "C2/m", "property": "surface energy and band edges", "of": {"face": "(1 0 0)", "termination": "half a plane of Sn, with Se at 1.79 Å beneath it as cut"}, "method": {"name": "r²SCAN+rVV10 on a slab, with HSE06 for the band edges that are marked so", "program": "dft", "known_error": "In our tests on ten faces, ionisation energies were on average 0.4 eV off in HSE06 and 0.8 in r²SCAN, and up to 1.1 and 1.7 too low (MgO), and seven faces' affinities 0.3 and 0.4 eV off on average, and up to 0.9 and 1.2; the surface energy is untested."}, "notes": ["The cut leaves half of one plane on each side, and a face that ends in a whole plane can have very different values.", "The cut breaks 10.2 Sn–Se (2.97 to 3.02 Å) bonds per nm², for the two new faces together.", "The slab is bare and stoichiometric. A learned potential (PET-OMat) chose its cut and starting positions, from which r²SCAN+rVV10 relaxed it, with its middle held. A reconstruction may have been missed.", "The values leave out spin–orbit coupling."], "caution": "The crystal's structure or ground state is in some doubt; see the notes after the results.", "structure": {"cell": {"a": 15.382, "b": 4.127, "c": 7.139, "beta": 115.51}, "sites": [["Y", "4i", 0.2691, 0, 0.2793], ["Sn", "2a", 0, 0, 0], ["Se", "4i", 0.1291, 0, 0.4522], ["Se", "4i", 0.3577, 0, 0.0036]], "relaxed_in": "r²SCAN+rVV10", "starting_structure": "a calculated one from the Alexandria database", "slab": {"atoms": 42, "thickness_A": 20.8, "surface_cell": {"a": 7.14, "b": 8.25, "gamma": 90.0}}}, "values": {"surface_energy_J_per_m2": 0.2, "ionisation_energy_eV": 4.6, "electron_affinity_eV": 3.68, "ionisation_energy_hse06_eV": 4.7, "electron_affinity_hse06_eV": 3.47, "gap_at_face_eV": 0.92, "tensile_surface_stress_averaged_over_directions_N_per_m": 0.1, "outer_atoms_move_out_from_slab_middle_A": {"Sn": -0.37}}, "ground_state": {"method": "r²SCAN+rVV10", "program": "dft", "energy_above_hull_meV_per_atom": 70, "magnetic_order": "none"}, "notes_on_the_results": {"notes": ["The remaining notes are on the crystal's structure and ground state.", "At its size, the gap in r²SCAN+rVV10 is typically 20 to 40% too narrow, by our tests, and can be under half the real one."]}, "run_times": {"this_property": ["The learned potential PET-OMat, first guess at the structure, which DFT may not use (7 atoms): 7 s on 4 vCPUs (Intel Xeon).", "The learned potential PET-OMat, screening and relaxations of candidate slabs, 3 runs (at most 128 atoms): from 31 s (1 face) to 2.1 min (15 faces) on 16 vCPUs (AMD EPYC), summing to 3.3 min.", "r²SCAN+rVV10 relaxation in a fixed cell, 6 runs (cell with vacuum): from 18 s (21 atoms, 18 k-points, 8 steps) to 75 s (35 atoms, 12 k-points, 8 steps) on 16 vCPUs, summing to 4.9 min.", "r²SCAN+rVV10 single point, 9 runs: from 13 s (21 atoms, 28 k-points, cell with vacuum) to 93 s (56 atoms, 14 k-points, cell with vacuum) on 16 vCPUs, summing to 4.6 min.", "r²SCAN+rVV10 single point, 3 runs: from 22 s (7 atoms, 196 k-points) to 44 s (21 atoms, 8 k-points, cell with vacuum) on 4 vCPUs (Intel Xeon), summing to 94 s.", "r²SCAN+rVV10 single point with band energies, 3 runs (cell with vacuum): from 60 s (28 atoms, 28 k-points, bands at 32 k-points) to 1.7 min (56 atoms, 14 k-points, bands at 15 k-points) on 16 vCPUs (Intel Xeon), summing to 4.1 min.", "r²SCAN+rVV10 single point with band energies, 2 runs (7 atoms, bands at 1 k-point): 10 s (80 k-points) and 12 s (108 k-points) on 4 vCPUs (Intel Xeon).", "HSE06 single point with band energies (7 atoms, 80 k-points, bands at 4 k-points): 15 s on 16 vCPUs (AMD EPYC).", "HSE06 single point, 3 runs (cell with vacuum): from 37 s (21 atoms, 8 k-points) to 63 s (28 atoms, 6 k-points) on 16 vCPUs (AMD EPYC), summing to 2.6 min.", "Together these used 5.4 vCPU-hours.", "These runs were for 3 cuts of its faces together."]}}